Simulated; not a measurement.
{"material": "P6₃/mmc Ti₂AlC(0001) on Ia-3 AgSbF₆(110)", "family": "metals on semiconductors and insulators", "design": {"substrate": "AgSbF6", "film": "Ti2AlC", "fit": 1}, "method": "One abrupt interface between two stoichiometric slabs in vacuum, at 0 K, with the film strained to the substrate. Indices are on the axes of each space group's standard setting. Each crystal was relaxed beforehand in r²SCAN+rVV10 in VASP. The learned potential PET-MAD ranked its faces and endings, and with D3 chose the arrangement, and but for magnetic metals and some other magnets set the film's thinning and inner displacements and each slab's far face, which DFT holds as they are. r²SCAN+rVV10 in our DFT code (PAW, 480 eV, dipole correction) relaxed up to 6 Å on each side of the interface, and the same atoms of each slab alone, for up to three pairs of endings. The values are those of the pair with the highest work of separation less the cost of its two cuts, which is the potential's less what the bare slabs gain in DFT. Band edges are those of the unstrained bulk crystals in HSE06, plus any spin–orbit shift from r²SCAN in VASP, lined up by the atoms' potentials in each slab's middle, and followed to the interface along any field there.", "check_against_measurements": {"summary": "The barriers were compared with published measurements on 249 pairs, whatever face was measured and with a pair's two barriers related by its measured gap, and were 0.45 eV off for electrons and 0.53 for holes (root mean square), with the largest misses on wide gaps. Their differences between two substrates under one metal beat predicting none, though for electrons only narrowly without the gaps of over 5 eV, but those between two metals on one substrate didn't: they were 0.44 eV off against 0.38, though 70% of those measured at 0.2 eV or more had the right sign. The works were compared with those of 62 pairs, mostly from liquid drops on ceramics or glass and then raised by 28% (the median by which the solid metals' calculated surface energies exceed their liquids' measured surface tensions), and were 0.76 J/m² too high on average, most of all on nitrides, SiC and diamond, and their differences were worse than predicting none (1.04 against 0.54 J/m²). The dipole is unchecked. Where two metals' barriers were calculated to differ by 0.65 eV or more, the measured difference was typically a third of that, so a ranking of metals is the calculation's, and may not hold in real contacts. The 25 electron barriers that were calculated at 0.6 eV or less, with 1.5 eV or more for holes, were 0.5 eV too low on average. About a fifth of the library was added after this comparison: most of its magnets, ordered alloys and semimetals, every crystal of over 24 atoms, and those with Pr, Nd or a noble gas. Eleven electron barriers with those metals, seven of them Cr's, were then 0.77 eV off, or 0.43 without Cr on BN, which was 2.2 eV too low. Three more were stopped unfinished.", "properties": {"electron barrier": {"bar": "missed, with an error in a change of substrate of 0.63 eV, against a bar of 0.40 and 1.31 for predicting no change", "least_change_taken_as_resolved": "0.65 eV"}, "hole barrier": {"bar": "missed, with an error in a change of substrate of 0.80 eV, against a bar of 0.40 and 1.71 for predicting no change", "least_change_taken_as_resolved": "0.8 eV"}}, "failed": {"a barrier's change between two metals on one substrate": "an error of 0.44 eV, against a bar of 0.40 and 0.38 for predicting no change", "work of separation": "an error in a change of 1.04 J/m², against a bar of 0.45 and 0.54 for predicting no change"}}, "known_limit": "Against measurements of liquid metals on crystals with a gap, this method's works of separation did worse than predicting no change. They are those of ideal, clean faces, and can be many times the measured ones, above all on diamond, SiC and nitrides.", "warnings": ["Only those faces of AgSbF₆ that have small cells were tried, so it may have one of lower energy.", "Nothing tests how far the two crystals would react in time, or whether this interface could be grown. Other faces, endings or oxygen contents can give very different values."], "caution": "Some of these results are doubtful; see the notes after them.", "substrate": {"formula": "AgSbF6", "space_group": "Ia-3", "lattice_lengths_A": [9.587, 9.587, 9.587], "face": "(110)", "cells_in_the_ending": 1, "outer_planes_before_relaxing": "F, F₂ at 0.5 Å, F₂ at 1.3 Å, Ag₂Sb₂F at 1.7 Å (the cut goes through a plane of F₃, and leaves it partly filled, with F)", "on_the_relaxed_bare_face": "each element's outermost atom lies at a depth of 0.0 Å for F, 1.8 Å for Sb and 2.0 Å for Ag", "hse06_gap_eV": 3.34, "r2scan_rvv10_gap_without_spin_orbit_coupling_eV": 2.0, "spin_orbit_coupling_included": true, "bare_ionisation_energy_eV": 9.08, "bare_electron_affinity_eV": 5.75}, "film": {"formula": "Ti2AlC", "space_group": "P6_3/mmc", "lattice_lengths_A": [3.052, 3.052, 13.682], "face": "(0001)", "cells_in_the_ending": 1, "outer_planes_before_relaxing": "Ti, C at 1.1 Å, Ti at 2.3 Å", "on_the_relaxed_bare_face": "each element's outermost atom lies at a depth of 0.0 Å for Ti, 1.1 Å for C and 4.6 Å for Al", "note": "The lattice lengths are the unstrained crystal's, and the bare levels the strained film's.", "bare_work_function_eV": 4.82}, "fit": "16 cells of Ti₂AlC(0001) on 2 of AgSbF₆(110), with [5-4-10] along [1-1-1], in 130.0 Å² and 320 atoms; the film is strained by +3.1% and −2.3% in the plane and −0.1% along its normal", "values": {"electron_barrier_eV": 0.08, "hole_barrier_eV": 3.25, "work_of_separation_J_per_m2": 5.25, "shortest_distance_across_A": 2.08, "interface_dipole_eV": -1.01}, "standard_errors": {"electron_barrier_eV": 0.2, "hole_barrier_eV": 0.2, "interface_dipole_eV": 0.2}, "definitions": {"electron_barrier_eV": "The substrate's conduction edge less the Fermi level.", "hole_barrier_eV": "The Fermi level less the substrate's valence edge.", "work_of_separation_J_per_m2": "The energy to part the interface into two relaxed slabs, with the film still strained.", "shortest_distance_across_A": "The shortest distance between an atom of the substrate and one of the film.", "interface_dipole_eV": "How far joining raises the film's levels against the substrate's, from where a common vacuum level puts them.", "standard_errors": "Rough allowances for tied endings, a field in a slab, charge in r²SCAN's bands or a semimetal's gap on the k-mesh. They aren't statistical, and leave out the method's own error."}, "search": ["the learned potential PET-MAD, with D3's dispersion, relaxed 32 placings of 2 pairs of endings, and has a work of separation of 5.48 J/m² for this one", "AgSbF₆ ends, before relaxing and in one cell of its face, in F, F₂ at 0.5 Å, F₂ at 1.3 Å, Ag₂Sb₂F at 1.7 Å (the cut goes through a plane of F₃, and leaves it partly filled, with F)", "Ti₂AlC ends, before relaxing and in one cell of its face, in Ti, C at 1.1 Å, Ti at 2.3 Å"], "other_endings": [], "bonding": "shortest distance across 2.08 Å (Ti–F, the film's atom first); contacts within 1.17 times their covalent radii and 0.7 Å of both atoms' shortest: Ti–F 27.7 per nm² at 2.08–2.26 Å, Ti–Ag 5.4 per nm² at 2.75–2.83 Å", "structure": {"cell_A": [[8.303, 0.0, 0.0], [2.768, 15.656, 0.0], [0.0, 0.0, 48.0]], "symbols": "F F F F F F Ag Ag Sb Sb F F F F F F F F F F F F Ag Ag Sb Sb F F F F F F F F F F F F Ag Ag Sb Sb F F F F F F F F F F F F Ag Ag Sb Sb F F F F F F F F F F F F Ag Ag Sb Sb F F F F F F F F F F F F Ag Ag Sb Sb F F F F F F F F F F F F Ag Ag Sb Sb F F F F F F F F F F F F Ag Ag Sb Sb F F F F F F F F F F F F Ag Ag Sb Sb F F F F F F F F F F F F Ag Ag Sb Sb F F F F F F F F F F F F Ag Ag Sb Sb F F F F F F F F F F F F Ag Ag Sb Sb F F F F F F Al Ti C Ti Al Ti C Ti Al Ti C Ti Al Ti C Ti Al Ti C Ti Al Ti C Ti Al Ti C Ti Al Ti C Ti Al Ti C Ti Al Ti C Ti Al Ti C Ti Al Ti C Ti Al Ti C Ti Al Ti C Ti Al Ti C Ti Al Ti C Ti Al Ti C Ti Al Ti C Ti Al Ti C Ti Al Ti C Ti Al Ti C Ti Al Ti C Ti Al Ti C Ti Al Ti C Ti Al Ti C Ti Al Ti C Ti Al Ti C Ti Al Ti C Ti Al Ti C Ti Al Ti C Ti Al Ti C Ti Al Ti C Ti", "substrate_atoms": 192, "positions_from_the_learned_potential_A": [[8.37, 5.85, 7.1], [5.53, 2.81, 7.47], [4.97, 0.15, 7.88], [6.12, 5.53, 8.58], [8.18, 3.69, 8.71], [7.21, 1.08, 8.79], [1.14, 1.67, 9.46], [3.84, 6.22, 9.14], [5.38, 1.67, 8.94], [8.0, 5.57, 8.91], [3.55, 2.15, 9.18], [7.89, 7.45, 9.22], [1.57, 5.63, 9.36], [5.88, 3.04, 10.16], [5.26, 0.48, 10.46], [5.4, 7.19, 10.72], [7.65, 5.33, 10.77], [1.64, 3.37, 11.07], [3.86, 4.9, 11.28], [7.73, 1.71, 11.89], [1.79, 0.5, 12.12], [3.9, 2.43, 12.24], [6.61, 3.87, 12.37], [4.17, 0.06, 12.59], [2.75, 3.93, 12.5], [11.07, 15.65, 12.51], [1.64, 5.46, 12.73], [3.73, 7.33, 12.86], [6.08, 6.11, 13.11], [1.64, 2.94, 13.69], [3.89, 4.46, 13.94], [6.08, 2.29, 14.1], [0.14, 0.62, 14.29], [8.44, 7.11, 14.46], [7.76, 4.49, 14.7], [3.73, 1.89, 15.29], [5.67, 0.09, 15.53], [1.8, 5.32, 15.65], [4.15, 5.87, 15.89], [1.38, 1.96, 15.89], [8.3, 5.87, 15.89], [5.54, 1.96, 15.89], [6.5, 6.43, 16.14], [5.4, 3.82, 16.25], [7.34, 2.02, 16.5], [8.84, 7.25, 17.08], [8.16, 4.63, 17.33], [2.63, 3.29, 17.49], [5.0, 1.62, 17.68], [4.41, 7.28, 17.85], [1.12, 0.97, 18.09], [2.23, 5.64, 18.68], [4.57, 4.41, 18.92], [6.66, 6.31, 19.04], [4.15, -0.0, 19.28], [6.92, 3.91, 19.28], [0.0, -0.0, 19.28], [2.77, 3.91, 19.28], [7.18, 1.51, 19.53], [0.96, 3.42, 19.64], [3.31, 2.19, 19.89], [4.41, 6.86, 20.47], [1.12, 0.54, 20.72], [8.84, 6.21, 20.88], [2.91, 4.54, 21.07], [5.67, 3.2, 21.24], [5.0, 0.57, 21.48], [6.38, 5.83, 22.02], [8.31, 4.04, 22.33], [7.39, 1.46, 22.26], [1.59, 2.2, 22.21], [3.82, 6.45, 22.58], [5.61, 1.96, 22.68], [8.16, 5.9, 22.63], [3.82, 2.49, 23.05], [8.22, 7.74, 22.98], [1.61, 5.74, 23.49], [6.18, 3.2, 23.98], [5.56, 0.6, 24.04], [5.72, 7.6, 23.86], [7.53, 5.63, 24.47], [1.58, 3.13, 24.42], [3.95, 5.11, 24.54], [7.58, 1.33, 25.89], [1.88, 0.64, 26.0], [3.68, 3.03, 26.11], [7.57, 3.32, 27.29], [9.52, 8.54, 27.32], [2.43, 4.4, 25.55], [3.05, 15.31, 25.69], [1.78, 5.43, 28.36], [4.21, 7.35, 28.37], [7.05, 6.47, 28.33], [2.26, 2.56, 28.36], [4.6, 4.57, 28.34], [8.19, 0.48, 28.36], [5.6, 13.68, 7.1], [2.77, 10.63, 7.47], [2.2, 7.98, 7.88], [3.35, 13.36, 8.58], [5.42, 11.51, 8.71], [4.44, 8.91, 8.79], [6.67, 9.5, 9.46], [9.37, 14.05, 9.14], [2.61, 9.49, 8.94], [5.24, 13.4, 8.91], [9.08, 9.98, 9.18], [5.12, 15.28, 9.22], [7.1, 13.46, 9.36], [3.12, 10.87, 10.16], [2.5, 8.3, 10.46], [10.94, 15.02, 10.72], [4.89, 13.15, 10.77], [7.18, 11.19, 11.07], [9.39, 12.72, 11.28], [4.97, 9.53, 11.89], [7.33, 8.33, 12.12], [9.43, 10.26, 12.24], [3.84, 11.7, 12.37], [1.4, 7.89, 12.59], [8.29, 11.76, 12.5], [5.53, 7.83, 12.51], [7.18, 13.28, 12.73], [9.26, 15.16, 12.86], [3.31, 13.94, 13.11], [7.18, 10.77, 13.69], [9.43, 12.29, 13.94], [3.31, 10.12, 14.1], [5.67, 8.45, 14.29], [5.67, 14.94, 14.46], [5.0, 12.32, 14.7], [9.27, 9.72, 15.29], [2.91, 7.92, 15.53], [7.34, 13.14, 15.65], [9.69, 13.7, 15.89], [6.92, 9.79, 15.89], [5.54, 13.7, 15.89], [2.77, 9.79, 15.89], [3.73, 14.25, 16.14], [2.63, 11.65, 16.25], [4.57, 9.85, 16.5], [6.08, 15.08, 17.08], [5.4, 12.46, 17.33], [8.16, 11.12, 17.49], [2.23, 9.45, 17.68], [9.95, 15.11, 17.85], [6.66, 8.8, 18.09], [7.76, 13.46, 18.68], [10.11, 12.23, 18.92], [3.89, 14.14, 19.04], [1.38, 7.83, 19.28], [4.15, 11.74, 19.28], [5.54, 7.83, 19.28], [8.3, 11.74, 19.28], [4.41, 9.34, 19.53], [6.5, 11.25, 19.64], [8.84, 10.02, 19.89], [9.95, 14.69, 20.47], [6.66, 8.37, 20.72], [6.08, 14.04, 20.88], [8.44, 12.36, 21.07], [2.91, 11.03, 21.24], [2.23, 8.4, 21.48], [3.61, 13.73, 22.03], [5.47, 11.9, 22.33], [4.61, 9.27, 22.31], [7.09, 10.09, 22.14], [9.41, 14.23, 22.61], [2.82, 9.79, 22.69], [5.39, 13.77, 22.65], [9.32, 10.31, 23.02], [5.51, 15.62, 22.96], [7.15, 13.55, 23.48], [3.38, 11.02, 24.0], [2.75, 8.44, 24.05], [3.01, 15.59, 23.82], [4.76, 13.56, 24.47], [7.0, 10.93, 24.34], [9.44, 12.82, 24.56], [5.1, 8.82, 26.12], [7.69, 8.04, 25.85], [9.05, 10.61, 25.97], [3.61, 10.19, 27.32], [5.23, 1.63, 27.32], [7.91, 12.11, 25.53], [5.98, 7.12, 25.68], [5.52, 15.18, 28.36], [8.47, 14.19, 28.34], [3.09, 13.33, 28.34], [6.12, 12.32, 28.35], [8.92, 11.42, 28.39], [6.61, 9.42, 28.37], [9.02, 11.33, 40.9], [7.83, 12.63, 38.67], [7.19, 11.0, 37.51], [8.97, 11.33, 36.37], [7.8, 12.63, 34.12], [8.99, 11.32, 31.88], [7.2, 11.01, 30.77], [7.83, 12.64, 29.63], [3.14, 13.29, 40.9], [10.25, 14.59, 38.67], [9.61, 12.96, 37.51], [3.09, 13.28, 36.37], [10.22, 14.59, 34.12], [3.1, 13.28, 31.87], [9.62, 12.95, 30.76], [10.25, 14.57, 29.61], [6.08, 12.31, 40.9], [4.89, 13.61, 38.67], [4.25, 11.98, 37.51], [6.03, 12.3, 36.37], [4.86, 13.61, 34.12], [6.02, 12.31, 31.88], [4.25, 11.97, 30.71], [4.89, 13.6, 29.59], [8.16, 0.56, 40.9], [6.96, 1.87, 38.67], [6.33, 0.23, 37.51], [8.11, 0.56, 36.37], [6.94, 1.87, 34.12], [8.11, 0.56, 31.87], [6.32, 0.23, 30.71], [7.0, 1.82, 29.58], [5.56, 15.24, 40.9], [1.6, 0.89, 38.67], [3.73, 14.91, 37.51], [5.51, 15.24, 36.37], [1.57, 0.89, 34.12], [5.51, 15.25, 31.87], [3.74, 14.91, 30.74], [1.63, 0.89, 29.58], [8.5, 14.26, 40.9], [7.31, 15.57, 38.67], [6.67, 13.93, 37.51], [8.46, 14.26, 36.37], [7.28, 15.57, 34.12], [8.45, 14.27, 31.88], [6.66, 13.94, 30.76], [7.3, 15.53, 29.56], [7.64, 3.5, 40.9], [6.44, 4.8, 38.67], [5.81, 3.17, 37.51], [7.59, 3.5, 36.37], [6.42, 4.8, 34.12], [7.59, 3.5, 31.83], [5.81, 3.17, 30.68], [6.43, 4.82, 29.55], [2.28, 2.52, 40.9], [1.08, 3.82, 38.67], [0.44, 2.19, 37.51], [2.23, 2.52, 36.37], [1.06, 3.82, 34.12], [2.23, 2.51, 31.86], [0.46, 2.19, 30.71], [1.12, 3.83, 29.57], [5.22, 1.54, 40.9], [4.02, 2.85, 38.67], [3.38, 1.21, 37.51], [5.17, 1.54, 36.37], [4.0, 2.85, 34.12], [5.17, 1.55, 31.83], [3.4, 1.21, 30.71], [4.01, 2.87, 29.56], [1.76, 5.46, 40.9], [8.87, 6.76, 38.67], [8.23, 5.13, 37.51], [1.71, 5.46, 36.37], [8.84, 6.76, 34.12], [1.7, 5.46, 31.87], [8.22, 5.13, 30.7], [8.86, 6.74, 29.56], [4.7, 4.48, 40.9], [3.5, 5.78, 38.67], [2.87, 4.15, 37.51], [4.65, 4.48, 36.37], [3.48, 5.78, 34.12], [4.66, 4.47, 31.86], [2.87, 4.15, 30.75], [3.51, 5.79, 29.62], [9.54, 8.39, 40.9], [8.35, 9.7, 38.67], [7.71, 8.06, 37.51], [9.49, 8.39, 36.37], [8.32, 9.7, 34.12], [9.49, 8.4, 31.84], [7.72, 8.07, 30.72], [8.33, 9.73, 29.59], [4.18, 7.41, 40.9], [2.99, 8.72, 38.67], [2.35, 7.08, 37.51], [4.13, 7.41, 36.37], [2.96, 8.72, 34.12], [4.13, 7.42, 31.87], [2.34, 7.09, 30.72], [3.01, 8.68, 29.57], [7.12, 6.44, 40.9], [5.93, 7.74, 38.67], [5.29, 6.11, 37.51], [7.07, 6.43, 36.37], [5.9, 7.74, 34.12], [7.08, 6.43, 31.86], [5.3, 6.11, 30.75], [5.94, 7.76, 29.6], [3.66, 10.35, 40.9], [2.47, 11.65, 38.67], [1.83, 10.02, 37.51], [3.61, 10.35, 36.37], [2.44, 11.65, 34.12], [3.61, 10.35, 31.84], [1.84, 10.02, 30.69], [2.45, 11.67, 29.55], [6.6, 9.37, 40.9], [5.41, 10.67, 38.67], [4.77, 9.04, 37.51], [6.55, 9.37, 36.37], [5.38, 10.67, 34.12], [6.55, 9.36, 31.87], [4.78, 9.05, 30.72], [5.45, 10.69, 29.58]], "relaxed_positions_A": [[8.37, 5.85, 7.1], [5.53, 2.81, 7.47], [4.97, 0.15, 7.88], [6.12, 5.53, 8.58], [8.18, 3.69, 8.71], [7.21, 1.08, 8.79], [1.14, 1.67, 9.46], [3.84, 6.22, 9.14], [5.38, 1.67, 8.94], [8.0, 5.57, 8.91], [3.55, 2.15, 9.18], [7.89, 7.45, 9.22], [1.57, 5.63, 9.36], [5.88, 3.04, 10.16], [5.26, 0.48, 10.46], [5.4, 7.19, 10.72], [7.65, 5.33, 10.77], [1.64, 3.37, 11.07], [3.86, 4.9, 11.28], [7.73, 1.71, 11.89], [1.79, 0.5, 12.12], [3.9, 2.43, 12.24], [6.61, 3.87, 12.37], [4.17, 0.06, 12.59], [2.75, 3.93, 12.5], [11.07, 15.65, 12.51], [1.64, 5.46, 12.73], [3.73, 7.33, 12.86], [6.08, 6.11, 13.11], [1.64, 2.94, 13.69], [3.89, 4.46, 13.94], [6.08, 2.29, 14.1], [0.14, 0.62, 14.29], [8.44, 7.11, 14.46], [7.76, 4.49, 14.7], [3.73, 1.89, 15.29], [5.67, 0.09, 15.53], [1.8, 5.32, 15.65], [4.15, 5.87, 15.89], [1.38, 1.96, 15.89], [8.3, 5.87, 15.89], [5.54, 1.96, 15.89], [6.5, 6.43, 16.14], [5.4, 3.82, 16.25], [7.34, 2.02, 16.5], [8.84, 7.25, 17.08], [8.16, 4.63, 17.33], [2.63, 3.29, 17.49], [5.0, 1.62, 17.68], [4.41, 7.28, 17.85], [1.12, 0.97, 18.09], [2.23, 5.64, 18.68], [4.57, 4.41, 18.92], [6.66, 6.31, 19.04], [4.15, 0.0, 19.28], [6.92, 3.91, 19.28], [0.0, 0.0, 19.28], [2.77, 3.91, 19.28], [7.18, 1.51, 19.53], [0.96, 3.42, 19.64], [3.31, 2.19, 19.89], [4.41, 6.86, 20.47], [1.12, 0.54, 20.72], [8.84, 6.21, 20.88], [2.91, 4.54, 21.07], [5.67, 3.2, 21.24], [5.0, 0.57, 21.48], [6.39, 5.83, 21.98], [8.29, 4.06, 22.3], [7.37, 1.46, 22.28], [1.51, 2.16, 22.31], [3.85, 6.35, 22.63], [5.58, 1.96, 22.68], [8.16, 5.91, 22.63], [3.79, 2.5, 22.98], [8.14, 7.77, 22.94], [1.6, 5.84, 23.4], [6.15, 3.23, 23.94], [5.51, 0.62, 24.03], [5.64, 7.51, 23.89], [7.52, 5.63, 24.43], [1.57, 3.24, 24.42], [3.84, 5.12, 24.72], [7.52, 1.3, 25.86], [1.84, 0.7, 25.91], [3.86, 2.69, 25.83], [7.57, 3.38, 27.36], [9.56, 8.52, 27.41], [2.58, 4.1, 25.8], [3.02, 15.32, 25.76], [1.79, 5.45, 28.38], [4.23, 7.35, 28.37], [7.05, 6.48, 28.35], [2.29, 2.57, 28.35], [4.57, 4.56, 28.33], [8.24, 0.47, 28.36], [5.6, 13.68, 7.1], [2.77, 10.63, 7.47], [2.2, 7.98, 7.88], [3.35, 13.36, 8.58], [5.42, 11.51, 8.71], [4.44, 8.91, 8.79], [6.67, 9.5, 9.46], [9.37, 14.05, 9.14], [2.61, 9.49, 8.94], [5.24, 13.4, 8.91], [9.08, 9.98, 9.18], [5.12, 15.28, 9.22], [7.1, 13.46, 9.36], [3.12, 10.87, 10.16], [2.5, 8.3, 10.46], [10.94, 15.02, 10.72], [4.89, 13.15, 10.77], [7.18, 11.19, 11.07], [9.39, 12.72, 11.28], [4.97, 9.53, 11.89], [7.33, 8.33, 12.12], [9.43, 10.26, 12.24], [3.84, 11.7, 12.37], [1.4, 7.89, 12.59], [8.29, 11.76, 12.5], [5.53, 7.83, 12.51], [7.18, 13.28, 12.73], [9.26, 15.16, 12.86], [3.31, 13.94, 13.11], [7.18, 10.77, 13.69], [9.43, 12.29, 13.94], [3.31, 10.12, 14.1], [5.67, 8.45, 14.29], [5.67, 14.94, 14.46], [5.0, 12.32, 14.7], [9.27, 9.72, 15.29], [2.91, 7.92, 15.53], [7.34, 13.14, 15.65], [9.69, 13.7, 15.89], [6.92, 9.79, 15.89], [5.54, 13.7, 15.89], [2.77, 9.79, 15.89], [3.73, 14.25, 16.14], [2.63, 11.65, 16.25], [4.57, 9.85, 16.5], [6.08, 15.08, 17.08], [5.4, 12.46, 17.33], [8.16, 11.12, 17.49], [2.23, 9.45, 17.68], [9.95, 15.11, 17.85], [6.66, 8.8, 18.09], [7.76, 13.46, 18.68], [10.11, 12.23, 18.92], [3.89, 14.14, 19.04], [1.38, 7.83, 19.28], [4.15, 11.74, 19.28], [5.54, 7.83, 19.28], [8.3, 11.74, 19.28], [4.41, 9.34, 19.53], [6.5, 11.25, 19.64], [8.84, 10.02, 19.89], [9.95, 14.69, 20.47], [6.66, 8.37, 20.72], [6.08, 14.04, 20.88], [8.44, 12.36, 21.07], [2.91, 11.03, 21.24], [2.23, 8.4, 21.48], [3.63, 13.71, 22.0], [5.49, 11.91, 22.31], [4.6, 9.27, 22.31], [7.04, 10.03, 22.26], [9.44, 14.19, 22.65], [2.82, 9.79, 22.68], [5.4, 13.77, 22.65], [9.32, 10.32, 22.97], [5.44, 15.63, 22.93], [7.17, 13.65, 23.39], [3.38, 11.06, 23.95], [2.74, 8.47, 24.05], [2.92, 15.49, 23.87], [4.79, 13.55, 24.45], [7.07, 11.03, 24.4], [9.39, 12.91, 24.7], [5.1, 8.9, 26.05], [7.65, 8.07, 25.79], [9.26, 10.51, 25.85], [3.61, 10.26, 27.41], [5.3, 1.62, 27.43], [8.04, 11.98, 25.74], [5.95, 7.18, 25.74], [5.53, 15.19, 28.38], [8.49, 14.2, 28.36], [3.09, 13.34, 28.37], [6.12, 12.33, 28.39], [8.91, 11.42, 28.37], [6.62, 9.42, 28.38], [9.01, 11.33, 40.92], [7.82, 12.64, 38.69], [7.18, 11.0, 37.54], [8.97, 11.33, 36.39], [7.79, 12.64, 34.15], [9.0, 11.33, 31.91], [7.2, 11.01, 30.77], [7.84, 12.65, 29.67], [3.13, 13.29, 40.92], [10.24, 14.59, 38.69], [9.6, 12.96, 37.54], [3.09, 13.29, 36.39], [10.22, 14.59, 34.15], [3.11, 13.29, 31.9], [9.63, 12.96, 30.76], [10.27, 14.58, 29.64], [6.07, 12.31, 40.92], [4.88, 13.61, 38.69], [4.24, 11.98, 37.54], [6.03, 12.31, 36.39], [4.85, 13.61, 34.15], [6.03, 12.31, 31.91], [4.26, 11.99, 30.73], [4.91, 13.61, 29.63], [8.15, 0.57, 40.92], [6.96, 1.87, 38.69], [6.32, 0.24, 37.54], [8.1, 0.57, 36.39], [6.93, 1.87, 34.15], [8.12, 0.57, 31.9], [6.33, 0.23, 30.73], [7.0, 1.83, 29.6], [5.55, 15.25, 40.92], [1.59, 0.89, 38.69], [3.72, 14.92, 37.54], [5.51, 15.24, 36.39], [1.57, 0.89, 34.15], [5.52, 15.26, 31.9], [3.75, 14.92, 30.75], [1.64, 0.89, 29.61], [8.5, 14.27, 40.92], [7.3, 15.57, 38.69], [6.66, 13.94, 37.54], [8.45, 14.27, 36.39], [7.28, 15.57, 34.15], [8.47, 14.28, 31.91], [6.67, 13.95, 30.77], [7.31, 15.54, 29.59], [7.63, 3.5, 40.92], [6.44, 4.81, 38.69], [5.8, 3.17, 37.54], [7.58, 3.5, 36.39], [6.41, 4.81, 34.15], [7.6, 3.5, 31.86], [5.82, 3.18, 30.7], [6.44, 4.82, 29.58], [2.27, 2.53, 40.92], [1.08, 3.83, 38.69], [0.44, 2.2, 37.54], [2.22, 2.52, 36.39], [1.05, 3.83, 34.15], [2.24, 2.52, 31.89], [0.47, 2.19, 30.72], [1.13, 3.84, 29.61], [5.21, 1.55, 40.92], [4.02, 2.85, 38.69], [3.38, 1.22, 37.54], [5.16, 1.55, 36.39], [3.99, 2.85, 34.15], [5.18, 1.55, 31.86], [3.4, 1.22, 30.72], [4.04, 2.87, 29.6], [1.75, 5.46, 40.92], [8.86, 6.76, 38.69], [8.22, 5.13, 37.54], [1.7, 5.46, 36.39], [8.83, 6.76, 34.15], [1.71, 5.46, 31.9], [8.24, 5.14, 30.71], [8.88, 6.75, 29.59], [4.69, 4.48, 40.92], [3.5, 5.79, 38.69], [2.86, 4.15, 37.54], [4.64, 4.48, 36.39], [3.47, 5.79, 34.15], [4.67, 4.48, 31.89], [2.88, 4.16, 30.76], [3.52, 5.8, 29.64], [9.53, 8.4, 40.92], [8.34, 9.7, 38.69], [7.7, 8.07, 37.54], [9.49, 8.4, 36.39], [8.31, 9.7, 34.15], [9.5, 8.4, 31.87], [7.72, 8.07, 30.73], [8.35, 9.72, 29.62], [4.17, 7.42, 40.92], [2.98, 8.72, 38.69], [2.34, 7.09, 37.54], [4.12, 7.42, 36.39], [2.95, 8.72, 34.15], [4.15, 7.42, 31.9], [2.35, 7.09, 30.73], [3.02, 8.7, 29.6], [7.11, 6.44, 40.92], [5.92, 7.74, 38.69], [5.28, 6.11, 37.54], [7.06, 6.44, 36.39], [5.89, 7.74, 34.15], [7.09, 6.44, 31.89], [5.31, 6.11, 30.75], [5.94, 7.76, 29.63], [3.65, 10.35, 40.92], [2.46, 11.66, 38.69], [1.82, 10.02, 37.54], [3.6, 10.35, 36.39], [2.43, 11.66, 34.15], [3.62, 10.36, 31.87], [1.84, 10.03, 30.71], [2.47, 11.66, 29.59], [6.59, 9.38, 40.92], [5.4, 10.68, 38.69], [4.76, 9.05, 37.54], [6.54, 9.37, 36.39], [5.37, 10.68, 34.15], [6.56, 9.37, 31.91], [4.79, 9.06, 30.74], [5.46, 10.69, 29.61]], "largest_force_eV_per_A": 0.046}, "notes_on_the_results": {"warnings": ["AgSbF₆'s bare levels, and so the dipole, are those of its partly filled plane, and may be far from a real surface's. So may the line-up, where the crystals hardly bond.", "The Fermi level has reached r²SCAN's own conduction band, whose carriers hold it back, so the barriers are less sure. The edges are read just behind the relaxed atoms.", "The joined cell has rearranged, moving an atom of F in AgSbF₆ by 3.3 Å, and another search could end elsewhere.", "The crystals have begun to react or mix, and the values include that. These atoms have lost at least half of their shortest bonds to their own crystal, and are bonded to the other: 2 Ag of AgSbF₆ (from F to Ti) and 12 F of AgSbF₆ (from Sb to Ti).", "AgSbF₆ relaxed to a volume 6% under that of the measured structure from which it started."]}, "run_times": ["structure search with the learned potential PET-MAD and D3 (320 atoms): 2,350 s on 16 vCPUs (AMD EPYC).", "r²SCAN+rVV10 potentials and edges of a bulk crystal in our DFT code (32 atoms): 9 s on 16 vCPUs (AMD EPYC).", "HSE06 band edges of a bulk crystal in our DFT code (32 atoms): 10 s on 60 vCPUs (AMD EPYC).", "r²SCAN+rVV10 relaxation of a slab in our DFT code, 3 runs (128 to 320 atoms): 256 to 2,579 s each on 16 vCPUs (AMD EPYC).", "r²SCAN+rVV10 single point of a slab in our DFT code (320 atoms): 1,024 s on 60 vCPUs (Intel Xeon).", "r²SCAN+rVV10 single point of a slab in our DFT code, 2 runs (128 to 192 atoms): 103 to 385 s each on 16 vCPUs (AMD EPYC, Intel Xeon)."]}